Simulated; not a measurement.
{"formula": "Ag", "space_group": "P6_3/mmc", "property": "Bader charges", "method": {"name": "r²SCAN, with Bader's analysis of the density", "program": "our DFT code", "known_error": "In our tests on over 100 crystals, our DFT code's and VASP's mean charges of an element differed by 0.01 e in the median, and by about 0.3 e at most, in perchlorates, where our DFT code's match a calculation with all the electrons."}, "notes": ["A Bader charge is not an oxidation state: in a salt it's usually smaller, and in an alloy it also counts how the atoms share the space.", "Our own script averages the atoms' charges, and gives any maximum of the density on a bond between two like atoms of a non-metal or metalloid to those atoms.", "Electrons between the atoms, as in an electride, count as an atom's unless the density has a maximum there."], "values": {"mean_charges_e": {"Ag": 0.0}, "mean_basin_volumes_Å3": {"Ag": 17.3}}, "structure": {"cell": {"a": 2.898, "c": 4.764}, "sites": [["Ag", "2c", "1/3", "2/3", 0.25]], "relaxed_in": "r²SCAN", "starting_structure": "a measured one from the Crystallography Open Database"}, "ground_state": {"method": "r²SCAN", "program": "our DFT code", "energy_above_hull_meV_per_atom": 4, "magnetic_order": "none"}, "notes_on_the_results": {"notes": ["The remaining notes are on the crystal's structure and ground state.", "r²SCAN puts another form of this element lower, and its energy above the hull is measured from that."]}, "run_times": {"this_property": ["Our DFT code, r²SCAN single point with Bader charges (2 atoms, 7,406 k-points): 8 s on 4 vCPUs (AMD EPYC)."]}}